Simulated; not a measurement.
{"formula": "MgMnP2O7", "space_group": "P2_1/c", "property": "refractive index and optical absorption", "method": {"name": "r²SCAN+U by independent particles, moved to HSE06's gap, without excitons, local fields, phonons or spin–orbit coupling", "program": "dft", "known_error": "We have no test on magnets, and in our tests on 54 other crystals with direct gaps over 1.2 eV, it missed the refractive index measured below the gap by 3% on average."}, "notes": ["In a magnet one shift for all transitions is crude, and those within an ion's own shell, which colour many such crystals, are missing.", "The onsets share the error of HSE06's gap. We have no test on such salts of divalent manganese, and in our tests on ten ionic halides without moments, to which it gave 4 to 6 eV, HSE06 was 1.1 to 2.6 eV narrower than the measured band gap.", "The remaining notes are on the crystal's structure and ground state.", "In our tests on oxides of divalent Mn or Ni, the gap in r²SCAN with a U was mostly too narrow, by up to 1.8 eV.", "r²SCAN+U can choose the wrong magnetic order, or give one to a crystal that really has none."], "values": {"refractive_index_at_long_wavelengths": 1.64, "electronic_permittivity": 2.68, "refractive_index_at_589_nm": 1.65, "refractive_index_at_589_nm_by_polarisation": {"at 12° from c": 1.64, "at 11° from a": 1.65, "along b": 1.66}, "birefringence_at_long_wavelengths": 0.018, "birefringence_at_589_nm": 0.018, "abbe_number": 75, "onset_of_direct_absorption_at_1_per_μm_eV": 6.33, "onset_above_band_gap_eV": 0.77, "onset_of_direct_absorption_at_10_per_μm_eV": 8.01, "direct_absorption_at_589_nm_per_μm": 0, "efficiency_of_an_ideal_solar_cell_0.5_μm_thick_by_direct_absorption_percent": 0.0}, "structure": {"cell": {"a": 7.043, "b": 8.491, "c": 9.107, "beta": 112.9}, "sites": [["Mg", "4e", 0.1967, 0.0607, 0.3173], ["Mn", "4e", 0.2638, 0.0685, 0.8952], ["P", "4e", 0.0301, 0.72, 0.9663], ["P", "4e", 0.4352, 0.7355, 0.2533], ["O", "4e", 0.0114, 0.0889, 0.656], ["O", "4e", 0.0404, 0.6183, 0.3961], ["O", "4e", 0.1226, 0.2231, 0.4523], ["O", "4e", 0.25, 0.6719, 0.0953], ["O", "4e", 0.3811, 0.2377, 0.296], ["O", "4e", 0.3765, 0.6064, 0.7956], ["O", "4e", 0.4651, 0.6096, 0.3801]], "relaxed_in": "r²SCAN+U (U = 1.7 eV on Mn)", "starting_structure": "a calculated one from the Materials Project"}, "ground_state": {"method": "r²SCAN+U", "program": "dft", "energy_above_hull_meV_per_atom": 5, "magnetic_order": "antiferromagnetic"}, "notes_on_the_results": {"notes": ["Every transition is moved up by 1.06 eV, which makes the least direct gap 5.68 eV, as in HSE06. The band gap in HSE06 is 5.57 eV, and without phonons nothing is absorbed between the two.", "The transition across r²SCAN+U's least direct gap, at Γ, is forbidden or nearly so: its Kane energy 2|p|²/m is under 0.01 eV. The first transition at that point whose mean Kane energy is 1 eV or more lies 2.26 eV higher.", "Direct absorption that is under 1 per μm, but can still matter in a thick piece, begins at the least direct gap of 5.68 eV.", "Some polarisation reaches 1 per μm at 6.31 eV, and at 6.70 eV all of them do, a spread of 0.39 eV. The first polarisation lies along c and the last at 40° from a, 73° apart. In between, the strongest absorption falls back to 0.54 per μm, at 6.48 eV.", "Up to 13 eV, the mean ε₂, smoothed by 0.1 eV, has a peak of 3.1 at 12.4 eV.", "The remaining notes are on the crystal's structure and ground state.", "The crystal lies 5 meV per atom above another structure of this formula, one from the Materials Project in space group C2."]}, "run_times": {"this_property": ["HSE06 single point with band energies (44 atoms, 12 k-points, bands at 6 k-points, spin-polarised): 2.2 min on 16 vCPUs (Intel Xeon).", "r²SCAN+U single point with independent-particle optics (44 atoms, 72 k-points, 290 bands, k·p interpolation between the k-points, spin-polarised): 4.8 min on 16 vCPUs (Intel Xeon).", "r²SCAN+U single point with independent-particle optics (44 atoms, 72 k-points, 1 k-point for the optics, 96 empty bands, spin-polarised): 3.6 min on 16 vCPUs (Intel Xeon).", "Together these used 2.8 vCPU-hours."]}}